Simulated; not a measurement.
{"formula": "RbK2CdCl5", "space_group": "Immm", "property": "electric field gradients and quadrupole couplings", "method": {"name": "r²SCAN+rVV10", "program": "dft", "known_error": "In our tests on 74 crystals, 83 quadrupole couplings of various elements lay typically 10% from the measured ones, and within 25% four times in five, though small ones can be far off."}, "notes": ["The gradients are for atoms at rest. Vzz is the tensor's principal value of largest size. A coupling is the size of eQVzz/h, for the isotope's tabulated quadrupole moment Q (Stone, IAEA, INDC(NDS)-0833, 2021). A site's number counts its element's sites in the structure's order.", "The remaining notes are on the crystal's structure and ground state.", "The gap of a halide in r²SCAN+rVV10 is typically 25 to 35% too narrow, by our tests."], "values": {"sites": {"Rb": {"Vzz_1e21_V_per_m2": 2.08, "asymmetry": 0.76, "isotope": "87Rb", "quadrupole_coupling_size_MHz": 6.73, "highest_NQR_line_MHz": 3.67}, "K": {"Vzz_1e21_V_per_m2": -1.38, "asymmetry": 0.24, "isotope": "39K", "quadrupole_coupling_size_MHz": 2.01, "highest_NQR_line_MHz": 1.01}, "Cd": {"Vzz_1e21_V_per_m2": 1.1, "asymmetry": 0.05}, "Cl1": {"Vzz_1e21_V_per_m2": 10.9, "asymmetry": 0.05, "Vzz_axis": "along a (towards a neighbouring Cd)", "isotope": "35Cl", "quadrupole_coupling_size_MHz": 21.5, "highest_NQR_line_MHz": 10.8}, "Cl2": {"Vzz_1e21_V_per_m2": 5.59, "asymmetry": 0.35, "Vzz_axis": "towards a neighbouring Cd", "isotope": "35Cl", "quadrupole_coupling_size_MHz": 11.0, "highest_NQR_line_MHz": 5.63}}}, "structure": {"cell": {"a": 5.036, "b": 7.315, "c": 14.782}, "sites": [["Rb", "2a", 0, 0, 0], ["K", "4j", 0.5, 0, 0.2941], ["Cd", "2c", 0.5, 0.5, 0], ["Cl", "2d", 0.5, 0, 0.5], ["Cl", "8l", 0, 0.2486, 0.3712]], "relaxed_in": "r²SCAN+rVV10", "starting_structure": "a calculated one from the Alexandria database"}, "ground_state": {"method": "r²SCAN+rVV10", "program": "dft", "energy_above_hull_meV_per_atom": 38, "magnetic_order": "none"}, "notes_on_the_results": {"notes": ["By Löwdin's projections, Cl1's p orbital along the axis of Vzz holds 1.82 electrons, and the two across it 1.96 each on average; Cl2's p orbital along the axis of Vzz holds 1.87 electrons, and the two across it 1.95 each on average. These counts move charge from anions to cations, so they compare only between sites with like neighbours, and to about 0.03 electron. In our tests an imbalance of under 0.2 electron followed the gradient poorly."]}, "run_times": {"this_property": ["r²SCAN+rVV10 single point with electric field gradients (9 atoms, 135 k-points): 32 s on 4 vCPUs (Intel Xeon).", "r²SCAN+rVV10 single point (9 atoms, 135 k-points): 37 s on 4 vCPUs (Intel Xeon).", "Together these used 4.6 vCPU-minutes."]}}